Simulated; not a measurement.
{"formula": "PbTiO3", "space_group": "P4mm", "property": "a dopant's or impurity's charge states, levels and formation energy", "of": {"defect": "Bi on Pb's site"}, "series": ["Guests on Pb's site in PbTiO3 (P4mm)", "Bi on Pb's site in different crystals"], "results": {"r²SCAN": {"method": {"name": "r²SCAN supercell at one k-point, searched from several starting structures in PBEsol, corrected for its size, and set against HSE06's band edges, with the energies of the states that are stable or nearly so from a larger supercell of 115 atoms", "program": "VASP 6.6.1 for the supercells and the alignment of the band edges, and our DFT code for the host's permittivities, gap in HSE06 and competing phases, with our own scripts for the search, the relaxations and the size correction", "known_error": "As it's run here, 16 levels of single donors were 0.12 eV from measured ones on average, or 39% of their mean depth. It gave no value for 4 more, which may be the harder ones. The tests of the method as it's run here weren't blind: the calculation, and our rules for which values count, were refined after results on those cases had been seen, though nothing was fitted to them. With earlier builds and no larger supercell, a blind test missed our pass mark on 20 donors, whose depths were 0.15 eV from measured ones on average (75% of the mean depth). Formation energies were checked only for 8 interstitial 3d metals in Si, and were 0.43 eV (16%) from measured ones on average, and mostly too low.", "formation_energies": "They are VASP's, all raised by 0.04 eV, which is our DFT code's difference from it on single points at a charge of +1, each with its own elements. That is because VASP's PAW files here are lighter."}, "values": {"host_band_gap_in_HSE06_eV": 3.06, "stable_charges": [1, 0], "further_charges_may_be_stable": true, "transition_levels": [{"charges": "+1/0", "rests_on": "the carrier's orbital in the distorted cell without it, which avoids self-interaction", "above_valence_band_eV": 2.96, "below_conduction_band_eV": 0.1}], "formation_energy_with_fermi_level_at_valence_band_top_eV": {"+1": -1.74, "0": 1.22}, "formation_energy_with_fermi_level_in_mid_gap_eV": -0.21, "growth_for_these_energies": {"favours_the_defect": "most", "chemical_potentials_from_elements_at_0_K_eV": {"Bi": 0.0, "Pb": -0.45}, "in_equilibrium_with": ["elemental Bi", "solid Bi₄Ti₃O₁₂ from the Materials Project", "solid PbTi₃O₇ from the Materials Project"]}, "unpaired_electrons": {"+1": 0, "0": 1}}, "bader_charges": {"method": "Bader's partition of r²SCAN's density in our DFT code, on VASP's structures and spins, in units of e. They are usually much smaller than formal charges.", "by_the_cell's_charge": {"+1": {"guest": 1.99, "atom_that_it_replaces": 1.43, "nearest_neighbours": [{"element": "O", "count": 8, "mean_charge": -1.22, "in_the_perfect_crystal": -1.22}]}}}, "second_code": {"method": "Our DFT code repeated the stable states in r²SCAN as single points on VASP's structures and spins, with its own PAW files and its own energies of the elements. It then searched each for a lower electronic state, with the spin free and the atoms held. The structures, the band edges, any change in a larger supercell and any hydrogen-like estimate are taken from the first calculation, so those aren't checked. For a localised carrier only the closed shell at its structure was repeated, since its energy is taken from that.", "levels_above_valence_band": {"(+1/0)": {"VASP_eV": 2.96, "dft_eV": 2.96, "difference_as_percent_of_the_gap": 0.0}}, "formation_energy_from_the_elements_in_mid_gap": {"VASP_eV": 0.21, "dft_eV": 0.25, "difference_as_percent": 18.8}, "search_by_charge": {"+1": "It found no state more than 0.05 eV lower."}}}, "HSE06": {"method": {"name": "HSE06 supercell at one k-point, with the atoms relaxed from where r²SCAN left them after a search in PBEsol, and corrected for its size, with r²SCAN's changes of energy in a larger supercell of 115 atoms", "program": "Our DFT code, after the semilocal runs in VASP 6.6.1, with our own scripts for the search, the relaxations and the size correction", "known_error": "As it's run here, 19 levels of single donors were 0.10 eV from measured ones on average, or 32% of their mean depth. It gave no value for 1 more, which may be the harder ones. The tests of the method as it's run here weren't blind: the calculation, and our rules for which values count, were refined after results on those cases had been seen, though nothing was fitted to them. With an earlier build of VASP, no larger supercell and the atoms held, a blind test missed our pass mark on 20 donors, whose depths were 0.13 eV from measured ones on average (59% of the mean depth)."}, "values": {"host_band_gap_eV": 3.12, "stable_charges": [1, 0], "further_charges_may_be_stable": true, "transition_levels": [{"charges": "+1/0", "above_valence_band_eV": 2.77, "below_conduction_band_eV": 0.35}], "capture_of_a_carrier": {"charge_before": 0, "captures": "hole", "zero_phonon_line_eV": 2.77, "relaxation_energy_eV": 0.79, "mean_phonon_energy_meV": 81, "huang_rhys_factor": 9.7, "classical_barrier_to_nonradiative_capture_eV": 1.25, "emission_peak_if_radiative_eV": 1.98, "emission_width_at_300_K_eV": 0.62}}}, "DD-RSH-CAM": {"method": {"name": "DD-RSH-CAM supercell at one k-point, with the atoms relaxed from where r²SCAN left them after a search in PBEsol, and corrected for its size, with r²SCAN's changes of energy in a larger supercell of 115 atoms", "program": "Our DFT code, after the semilocal runs in VASP 6.6.1, with our own scripts for the search, the relaxations and the size correction", "known_error": "As it's run here, 20 levels of single donors were 0.15 eV from measured ones on average, or 50% of their mean depth, and mostly too deep. The tests of the method as it's run here weren't blind: the calculation, and our rules for which values count, were refined after results on those cases had been seen, though nothing was fitted to them. With an earlier build of VASP, no larger supercell and the atoms held, a blind test missed our pass mark on 17 donors, whose depths were 0.19 eV from measured ones on average (79% of the mean depth)."}, "values": {"host_band_gap_eV": 3.86, "stable_charges": [1, 0], "further_charges_may_be_stable": true, "transition_levels": [{"charges": "+1/0", "above_valence_band_eV": 2.84, "below_conduction_band_eV": 1.02}], "capture_of_a_carrier": {"charge_before": 0, "captures": "hole", "zero_phonon_line_eV": 2.84, "relaxation_energy_eV": 1.06, "mean_phonon_energy_meV": 79, "huang_rhys_factor": 13.4, "classical_barrier_to_nonradiative_capture_eV": 0.74, "emission_peak_if_radiative_eV": 1.77, "emission_width_at_300_K_eV": 0.72}}}}, "agreement": "The functionals r²SCAN, HSE06 and DD-RSH-CAM agree that this defect can turn positive (a donor level), and that it is stable at a charge of +1 and 0. A level counts here however deep it is, and needn't dope the crystal. Further charges may be stable in each. The one level that can be compared is (+1/0): r²SCAN, HSE06 and DD-RSH-CAM put it 97%, 89% and 74% of the way up their gaps, and differ by 23% of the gap. These results aren't independent: the hybrids start from r²SCAN's structures and spins, or from each other's, and try no other charge, and r²SCAN takes HSE06's band edges.", "formation_energy_from_the_elements_in_mid_gap": {"about": "The guest comes from its element at 0 K, and any atom that it replaces returns to its own, so no compound limits their chemical potentials. The Fermi level is in the middle of HSE06's gap, and each method has its own lowest charge there. The elements have r²SCAN's structures and magnetic orders in each method, but for weak moments and moves worth under 0.05 eV, and any change that r²SCAN found in a larger supercell is added in each. Unless it's noted otherwise, the r²SCAN and rev-vdW-DF2 values are VASP's, shifted by our DFT code's difference from it on single points in r²SCAN. The HSE06 value comes from the same code and supercells as its levels, with no dispersion forces. The rev-vdW-DF2 value comes from single points in VASP on r²SCAN's structures and spins, at each charge within 0.5 eV of the lowest in r²SCAN. HSE06's and rev-vdW-DF2's formation energies haven't been checked against measurements.", "r²SCAN": {"program": "VASP, shifted towards our DFT code", "charge": 1, "energy_eV": 0.25}, "HSE06": {"program": "our DFT code", "charge": 1, "energy_eV": 0.09, "by_charge_with_fermi_level_at_valence_band_top_eV": {"+1": -1.47, "0": 1.3}}, "rev-vdW-DF2": {"program": "VASP, shifted towards our DFT code", "charge": 1, "energy_eV": 0.19}, "agreement": {"on_the_sign": "too near zero to tell", "spread_eV": 0.16, "spread_as_percent_of_the_mean_size": 91}}, "explaining_quantities": {"about": "These are for the first supercell, and the charges that came out stable, except those whose energy is only an estimate. Each functional relaxes from the last one's structure, and stops once it's predicted to gain under 8 meV more (16 in r²SCAN, after its first step), so distances may be a few hundredths of an Å off its own minimum, or still the last one's. One k-point can split bonds that should be equal, by as much as 6% for a soft centre in a narrow gap, and so a splitting of that size doesn't show a real distortion. A guest's move off its site may be false too. Orbitals are Kohn–Sham ones at the supercell's one k-point, which misses the band edges, and count from that functional's own valence-band top with no correction for the cell's charge, so they aren't transition levels. The nearest atoms needn't all be bonded.", "host_band_edges_on_r²SCAN's_structure_with_the_mean_potentials_aligned": {"r²SCAN": {"valence_band_top_eV": 0.0, "conduction_band_bottom_eV": 2.14}, "HSE06": {"valence_band_top_eV": -0.37, "conduction_band_bottom_eV": 2.69}}, "host_static_permittivity_in_r²SCAN_principal_values": [16.8, 52.2, 52.2], "r²SCAN": {"moments_and_shares": "within VASP's atomic spheres", "nearest_atoms_of_the_replaced_atom_Å": {"O": [2.48, 2.49, 2.49, 2.49, 2.8, 2.8, 2.81, 2.81]}, "by_charge": {"+1": {"nearest_atoms_Å": {"O": [2.28, 2.28, 2.28, 2.28, 2.76, 2.76, 2.78, 2.78]}, "guest_off_its_site_Å": 0.2, "largest_move_of_a_host_atom_Å": 0.1, "the_cell's_moment_μB": 0, "highest_filled_orbital": {"eV": -0.58, "percent_on_the_guest": 1}, "lowest_empty_orbital": {"eV": 2.11, "percent_on_the_guest": 0}}, "0": {"nearest_atoms_Å": {"O": [2.28, 2.28, 2.29, 2.29, 2.7, 2.75, 2.76, 2.79]}, "guest_off_its_site_Å": 0.19, "largest_move_of_a_host_atom_Å": 0.14, "percent_of_the_trapped_carrier_on_the_guest": 0}}}, "HSE06": {"moments_and_shares": "Hirshfeld's and Voronoi's, in our DFT code", "nearest_atoms_of_the_replaced_atom_Å": {"O": [2.46, 2.46, 2.46, 2.46, 2.82, 2.82, 2.82, 2.82]}, "by_charge": {"+1": {"nearest_atoms_Å": {"O": [2.25, 2.26, 2.26, 2.26, 2.79, 2.79, 2.81, 2.81]}, "guest_off_its_site_Å": 0.2, "largest_move_of_a_host_atom_Å": 0.09, "the_cell's_moment_μB": 0, "highest_filled_orbital": {"eV": -0.59, "percent_on_the_guest": 1}, "lowest_empty_orbital": {"eV": 3.14, "percent_on_the_guest": 0}}, "0": {"nearest_atoms_Å": {"O": [2.25, 2.26, 2.27, 2.28, 2.71, 2.79, 2.8, 2.84]}, "guest_off_its_site_Å": 0.19, "largest_move_of_a_host_atom_Å": 0.17, "the_cell's_moment_μB": 1, "moment_on_the_guest_μB": 0.0, "highest_filled_orbital": {"eV": 2.09, "percent_on_the_guest": 0}, "lowest_empty_orbital": {"eV": 3.28, "percent_on_the_guest": 0}}}}, "DD-RSH-CAM": {"moments_and_shares": "Hirshfeld's and Voronoi's, in our DFT code", "nearest_atoms_of_the_replaced_atom_Å": {"O": [2.45, 2.45, 2.45, 2.45, 2.83, 2.83, 2.83, 2.83]}, "by_charge": {"+1": {"nearest_atoms_Å": {"O": [2.24, 2.25, 2.25, 2.25, 2.81, 2.81, 2.82, 2.82]}, "guest_off_its_site_Å": 0.2, "largest_move_of_a_host_atom_Å": 0.09, "the_cell's_moment_μB": 0, "highest_filled_orbital": {"eV": -0.57, "percent_on_the_guest": 1}, "lowest_empty_orbital": {"eV": 3.89, "percent_on_the_guest": 0}}, "0": {"nearest_atoms_Å": {"O": [2.23, 2.24, 2.26, 2.27, 2.69, 2.82, 2.82, 2.86]}, "guest_off_its_site_Å": 0.2, "largest_move_of_a_host_atom_Å": 0.23, "the_cell's_moment_μB": 1, "moment_on_the_guest_μB": 0.0, "highest_filled_orbital": {"eV": 1.22, "percent_on_the_guest": 0}, "lowest_empty_orbital": {"eV": 3.99, "percent_on_the_guest": 0}}}}}, "structure": {"host": {"relaxed_in": "r²SCAN", "relaxed_by": "our DFT code", "cell": {"a": 3.842, "c": 4.483}, "sites": [["Pb", "1a", 0, 0, 0], ["Ti", "1b", 0.5, 0.5, 0.4515], ["O", "1b", 0.5, 0.5, 0.8398], ["O", "2c", 0.5, 0, 0.3487]], "starting_structure": "a measured one from the Crystallography Open Database"}, "defect_in_r²SCAN": {"supercell_vectors_Å": [[7.685, -3.842, 4.483], [3.842, 7.685, -4.483], [-3.842, 7.685, 4.483]], "the_16_nearest_atoms_from_the_guest_by_charge_Å": {"+1": [["O", -1.85, 0.0, 1.32], ["O", 0.0, 1.86, 1.33], ["O", 1.86, 0.0, 1.33], ["O", 0.0, -1.86, 1.33], ["O", -1.84, -1.85, -0.89], ["O", -1.84, 1.86, -0.89], ["O", 1.87, 1.86, -0.88], ["O", 1.87, -1.86, -0.88], ["Ti", -1.94, -1.95, 1.84], ["Ti", 1.95, 1.95, 1.83], ["Ti", -1.95, 1.96, 1.83], ["Ti", 1.96, -1.95, 1.84], ["O", 1.91, 0.0, -3.12], ["O", -1.92, 0.01, -3.13], ["O", 0.01, 1.93, -3.13], ["O", 0.01, -1.93, -3.13]], "0": [["O", -1.84, -0.02, 1.35], ["O", 1.85, -0.01, 1.34], ["O", 0.01, 1.84, 1.35], ["O", 0.02, -1.87, 1.33], ["O", -1.83, 1.84, -0.77], ["O", -1.83, -1.86, -0.87], ["O", 1.86, 1.85, -0.86], ["O", 1.88, -1.88, -0.87], ["Ti", -1.93, 1.93, 1.84], ["Ti", 1.96, 1.93, 1.84], ["Ti", -1.92, -1.97, 1.85], ["Ti", 1.98, -1.97, 1.84], ["O", 1.94, -0.03, -3.11], ["O", -1.9, -0.1, -3.16], ["Ti", -1.88, 1.89, -2.55], ["O", 0.1, 1.91, -3.16]]}}}, "notes": {"on all the methods": ["Charges from +3 to −1 were calculated, in a supercell of 60 atoms whose images lie 9.7 Å apart. There, at one mean-value k-point, away from Γ, VASP relaxed 23 defect structures with PBEsol, and then, with r²SCAN, the best at each charge that the defect held. A relaxation stops, often at its first step in the second functional, once it is predicted to gain under 4 meV more in the first or 8 meV in the second (16 after its first step), and that gain is counted. One that runs out of steps may have up to 50 meV left. The size correction (after Kumagai and Oba) uses a static permittivity of 17 to 52 by axis. Of the structures in PBEsol, 4 began from random distortions, at a charge of +1. Where PBEsol left other forms near the best there, the lowest few were relaxed in r²SCAN too. Last, one in PBEsol began from the best structure of a nearby charge. That stage found no clearly lower state that is counted.", "Spin–orbit coupling is left out, and could move a level in the 6p shell of Bi by half an eV or more, though hardly one in its 6s shell. At a charge of −1 the extra electrons spread widely from each of the search's usual starting structures that settled in PBEsol, whose conduction band lies too low. So four distorted starting structures were relaxed again at a k-point where that band lies 0.40 eV higher. None gave a settled structure with those electrons localised in the gap. A DX centre isn't ruled out.", "Only the nearest neighbours are listed, so longer bonds may be left out.", "Every value leaves out spin–orbit coupling, which in r²SCAN narrows the host's gap by 0.02 eV (1%).", "The host was relaxed with its symmetry kept. On a coarser k-mesh that both codes took, VASP's gap with the supercell's PAW files differs from our DFT code's in HSE06 by −0.065 eV (−2.1%), and in DD-RSH-CAM by −0.062 eV (−1.7%). The conduction-band bottom is set by our DFT code's gap, so depths below it from VASP's cells would change by as much against VASP's own.", "DD-RSH-CAM's share of exact exchange comes from the electronic permittivity in r²SCAN, and wasn't made self-consistent. Fitted to the screening in the random-phase approximation on r²SCAN's bands, its inverse range is 1.40 Å⁻¹.", "The search can still miss a lower structure. In 91 settled defects of a random sample, twelve further random starting structures at each charge that they held lowered the least energy at some Fermi level by over 0.1 eV in 11, in r²SCAN's first supercell. The median of those falls was 0.4 eV (17% of the gap), and the largest 1.9 eV. Counting unstable charges too, 27 of 424 states fell by over 0.1 eV. This record's values include no such further random structures.", "To scale any error here, 0.1 eV is 3.3% of this crystal's gap in HSE06. The tests and other runs of ours that the methods' notes cite mostly used earlier builds of the programs."], "on r²SCAN": ["Aligned by the mean electrostatic potential, HSE06's valence-band top lies 0.37 eV below r²SCAN's, and its conduction-band bottom 0.55 eV above r²SCAN's, whose gap is 2.14 eV with the supercell's settings. Unless it is said below, a deep level stays put while those edges move, so its depth changes by that edge's shift.", "With r²SCAN, VASP also relaxed the states that are stable or nearly so in a larger supercell, of 115 atoms whose images lie 12.2 Å apart, and corrected them likewise. That changed their energies by −0.02 eV at +1 and −0.10 eV at 0 with the electron trapped. The results include those changes, while the structures are the first cell's. Any other charge takes the change of the nearest one that was repeated without a trapped carrier. Counting from the valence-band top, the first cell alone gave (+1/0) shallow, about 0.011 eV from the conduction-band bottom by a hydrogen-like model.", "At the level (+1/0) the electron is localised on a single Ti (one with 6 O neighbours), though it is at the point of spreading. Its energy is taken from the orbital that it fills, in the distorted cell with that orbital empty, since r²SCAN would spread it out, and moves with the conduction-band bottom from r²SCAN to HSE06. It isn't known whether the defect can turn negative, since no starting structure put a second electron into the first one's distortion.", "At a charge of +1, it has 8 O at 2.28 to 2.78 Å, where Pb had 8 O at 2.48 to 2.81 Å. At a charge of 0 the defect has the localised electron. 73% of its orbital is on one Ti. The Ti's 6 bonds to O, of 1.76 to 2.72 Å, lengthen by between 0.02 and 0.12 Å.", "These further numbers aren't settled. The distortion that traps the electron costs 1.16 eV, so that its light would peak at 1.80 eV.", "With the Fermi level at the valence-band top, the formation energy is −0.06 eV at a charge of +3. By these runs that charge is never stable, and in a larger cell the defect may not keep it.", "O₂ is taken as no richer than at 1000 K and 1 bar, and all else is at 0 K. With the Fermi level less than 1.74 eV above the valence-band top its energy is below zero, so it would form until it had pushed the Fermi level back.", "In such a compound of Pb and Ti, HSE06's gap may be too wide as well as too narrow, and the levels' depths err with it. The edges' error also passes into the formation energies of charged states, and of those with a shallow or localised carrier.", "The chemical potentials rest on energies at 0 K in r²SCAN, by our DFT code, of the elements, the host and any competing phases, each relaxed within its symmetry and searched for lower magnetic states in small cells. Those phases were picked from lists of known and predicted crystals by earlier calculations and learned potentials' estimates, so one may have been missed. Unmeasured cells that seem to be only the host with a little of the guest weren't counted."], "on HSE06": ["Our DFT code then relaxed the perfect cell and three of the defect's structures in HSE06, on the same lattice. The perfect cell's atoms moved by up to 0.04 Å, which gained 0.22 eV, and the defect's structures were given the same moves beforehand. The valence-band top and the gap of 3.12 eV are HSE06's by our DFT code for the crystal's own cell, whose atoms were relaxed likewise, but on a k-mesh and with its symmetry kept. That widened the gap by 0.06 eV.", "At each structure's end our DFT code searched for a lower electronic state, with the net spin free. The atoms were held in that search, so it can miss a state that is lower only once they have moved. For the states that count it found none more than 0.03 eV lower.", "With r²SCAN, VASP also relaxed the states that are stable or nearly so in a larger supercell, of 115 atoms whose images lie 12.2 Å apart, and corrected them likewise. That changed their energies by −0.02 eV at +1 and −0.10 eV at 0. HSE06 wasn't run in that cell, and its energies at those charges are given the same changes. Any other charge takes the change of the nearest one that was repeated without a trapped carrier. Where its own electron is spread and not trapped, that state takes the change of the one without it.", "As the Fermi level rises through the gap, the defect's charge goes from +1 to 0. (+1/0) lies 2.77 eV above the valence-band top and 0.35 eV below the conduction-band bottom. No negative state was found to be stable in the gap (but no starting structure put a second electron into the first one's distortion).", "Counting from the valence-band top, the study from r²SCAN's energies, in HSE06's gap of 3.06 eV on r²SCAN's structure, has (+1/0) at 2.96 eV. That study's energy at a charge of 0 isn't plain r²SCAN's, whose self-interaction tends to spread a carrier. The trapped electron's energy is taken from its orbital, as calculated in the same structure without that carrier.", "At a charge of +1, it has 8 O at 2.25 to 2.81 Å, where Pb had 8 O at 2.45 to 2.83 Å. At a charge of 0, with one unpaired electron and 73% of the atoms' spin on one Ti, it has 8 O at 2.25 to 2.84 Å, where Pb had 8 O at 2.45 to 2.83 Å.", "The defect's own relaxation in HSE06 gained 0.06 eV at +3, 0.00 eV at +1 and 0.13 eV at 0.", "At a charge of 0 the defect can capture a hole from the valence-band top, which frees 2.77 eV. The atoms then move, by 1.5 amu^½ Å in mass-weighted distance, and give 0.79 eV to phonons, so the emission peaks at 1.98 eV. Of that relaxation, 0.25 eV is the correction for the cell's size, mostly for the ions' polarisation beyond it. The motion and its forces are only those within the cell. By the forces that set off that motion, the phonons' mean energy is 81 meV, and so the Huang–Rhys factor is 9.7. That makes the band 0.60 eV wide at half its height in the cold, and 0.62 eV at 300 K. The two states' parabolas cross 1.2 eV up, which is the classical barrier to capture without light. Any error in HSE06's gap passes into these energies. Stiff modes rule the phonons' mean energy, so the Huang–Rhys factor is a lower bound. This hybrid's light, as it's calculated here, wasn't checked against measurement.", "In such a compound of Pb and Ti, HSE06's gap may be too wide as well as too narrow, and the levels' depths err with it."], "on DD-RSH-CAM": ["Our DFT code then relaxed the perfect cell and three of the defect's structures in DD-RSH-CAM, on the same lattice. The perfect cell's atoms moved by up to 0.05 Å, which gained 0.43 eV, and the defect's structures were given the same moves beforehand. The valence-band top and the gap of 3.86 eV are DD-RSH-CAM's by our DFT code for the crystal's own cell, whose atoms were relaxed likewise, but on a k-mesh and with its symmetry kept. That widened the gap by 0.10 eV. DD-RSH-CAM's share of exact exchange falls from 100% at short range to 17% at long range, which is the inverse of the crystal's electronic permittivity, and is half way between at 0.3 Å. Where a band edge is made of d levels whose shell isn't full, DD-RSH-CAM's gap can be far too wide: by 1 to 3 eV in the monoxides from MnO to NiO (Liu et al., 2020, J. Phys.: Condens. Matter 32, 015502). In our tests it is 0.7 eV too wide in TiO₂, whose shell is empty, and in LiCoO₂, whose cobalt has no moment, it is 6.5 eV where HSE06 gives 4.2.", "At each structure's end our DFT code searched for a lower electronic state, with the net spin free. The atoms were held in that search, so it can miss a state that is lower only once they have moved. For the states that count it found none more than 0.03 eV lower.", "With r²SCAN, VASP also relaxed the states that are stable or nearly so in a larger supercell, of 115 atoms whose images lie 12.2 Å apart, and corrected them likewise. That changed their energies by −0.02 eV at +1 and −0.10 eV at 0. DD-RSH-CAM wasn't run in that cell, and its energies at those charges are given the same changes. Any other charge takes the change of the nearest one that was repeated without a trapped carrier. Where its own electron is spread and not trapped, that state takes the change of the one without it.", "As the Fermi level rises through the gap, the defect's charge goes from +1 to 0. (+1/0) lies 2.84 eV above the valence-band top and 1.02 eV below the conduction-band bottom. No negative state was found to be stable in the gap (but no starting structure put a second electron into the first one's distortion).", "Counting from the valence-band top, the study from r²SCAN's energies, in HSE06's gap of 3.1 eV, has (+1/0) at 2.96 eV. That puts (+1/0) 0.10 eV below HSE06's conduction-band bottom. That study's energy at a charge of 0 isn't plain r²SCAN's, whose self-interaction tends to spread a carrier. The trapped electron's energy is taken from its orbital, as calculated in the same structure without that carrier.", "At a charge of +1, it has 8 O at 2.24 to 2.82 Å, where Pb had 8 O at 2.44 to 2.84 Å. At a charge of 0, with one unpaired electron and 83% of the atoms' spin on one Ti, it has 8 O at 2.23 to 2.86 Å, where Pb had 8 O at 2.44 to 2.84 Å.", "The defect's own relaxation in DD-RSH-CAM gained 0.12 eV at +3, 0.01 eV at +1 and 0.16 eV at 0.", "At a charge of 0 the defect can capture a hole from the valence-band top, which frees 2.84 eV. The atoms then move, by 2.0 amu^½ Å in mass-weighted distance, and give 1.06 eV to phonons, so the emission peaks at 1.77 eV. Of that relaxation, 0.27 eV is the correction for the cell's size, mostly for the ions' polarisation beyond it. The motion and its forces are only those within the cell. By the forces that set off that motion, the phonons' mean energy is 79 meV, and so the Huang–Rhys factor is 13. That makes the band 0.68 eV wide at half its height in the cold, and 0.72 eV at 300 K. The two states' parabolas cross 0.74 eV up, which is the classical barrier to capture without light. Any error in DD-RSH-CAM's gap passes into these energies. Stiff modes rule the phonons' mean energy, so the Huang–Rhys factor is a lower bound. This hybrid's light, as it's calculated here, wasn't checked against measurement."]}, "run_times": ["HSE06 single point, with a search for lower states, in our DFT code, 2 runs (60 atoms): 88 to 396 s each on 8 vCPUs (AMD EPYC).", "HSE06 relaxation, with a search for lower states, in our DFT code, 4 runs (60 atoms): 192 to 941 s each on 8 vCPUs (AMD EPYC, Intel Xeon).", "HSE06 band edges of the host in our DFT code (5 atoms): 8 s on 16 vCPUs (AMD EPYC).", "HSE06 relaxation of the host's own cell in our DFT code (5 atoms): 46 s on 8 vCPUs (Intel Xeon).", "HSE06 band edges of the host in our DFT code (5 atoms): 23 s on 8 vCPUs (Intel Xeon).", "DD-RSH-CAM single point, with a search for lower states, in our DFT code, 2 runs (60 atoms): 152 to 433 s each on 8 vCPUs (AMD EPYC).", "DD-RSH-CAM relaxation, with a search for lower states, in our DFT code, 4 runs (60 atoms): 430 to 2,584 s each on 8 vCPUs (AMD EPYC, Intel Xeon).", "DD-RSH-CAM band edges of the host in our DFT code (5 atoms): 13 s on 16 vCPUs (AMD EPYC).", "DD-RSH-CAM relaxation of the host's own cell in our DFT code (5 atoms): 74 s on 8 vCPUs (Intel Xeon).", "DD-RSH-CAM band edges of the host in our DFT code (5 atoms): 29 s on 8 vCPUs (AMD EPYC).", "HSE06 single point of a reference in our DFT code, 2 runs (1 to 2 atoms): 18 to 30 s each on 8 vCPUs (AMD EPYC).", "r²SCAN single point, with a search for lower states, in our DFT code, 3 runs (60 atoms): 57 to 113 s each on 8 vCPUs (Intel Xeon).", "r²SCAN single point of a reference in our DFT code, 2 runs (1 to 2 atoms): 4 to 5 s each on 8 vCPUs (AMD EPYC)."]}